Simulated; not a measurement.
{"formula": "BaNi", "space_group": "R-3m", "property": "relaxed structure and formation energy", "method": {"name": "r²SCAN+rVV10", "program": "dft", "known_error": "On layered crystals in our tests, it missed measured formation enthalpies by 0.08 eV per atom and volumes by 1.9% on average. Its competing phases and elements may have used any of our builds. Put on one zero, their energies agreed within 0.13 meV per atom in nine of ten, but about one magnetic run in fifty ended in another state."}, "notes": ["A learned potential took the relaxation's first steps, and DFT finished it. No distortion of lower symmetry was looked for, except any that an order of spins or orbitals brings, so the crystal may be unstable against one.", "The hull is built from a list of measured and predicted phases of these elements, in the same method. Most of those were relaxed by a learned potential and then loosely by DFT, which in a few left the potential's cell as it was.", "In our tests the cohesive energies of 22 transition metals missed by 0.4 eV per atom on average, and a compound carries its elements' errors in proportion.", "The states at the Fermi level are averaged over about 0.1 eV.", "The formation energy is relative to bcc Ba and ferromagnetic fcc Ni."], "caution": "Some of these results are doubtful; see the notes after them.", "values": {"formation_energy_eV_per_atom": 0.039, "energy_above_hull_meV_per_atom": 39, "cohesive_energy_eV_per_atom": 3.53, "band_gap_eV": 0.0, "states_at_fermi_level_per_eV_per_atom": 0.67, "unenhanced_sommerfeld_coefficient_mJ_per_K2_per_mol_of_atoms": 1.58, "density_g_per_cm3": 5.1, "volume_Å3_per_atom": 31.92, "magnetic_order": "antiferromagnetic", "kind_of_order_is_decided_in_this_method": false, "net_moment_μB_per_formula_unit": 0.0, "dimensions_of_bonding": 2, "is_polar": false, "nearest_neighbours_Å": {"Ni–Ni": 2.41, "Ba–Ni": 3.17}, "neighbours": {"Ba": "6 Ni (3 at 3.17 and 3 at 3.18 Å)", "Ni": "3 Ni at 2.41 Å and 6 Ba (3 at 3.17 and 3 at 3.18 Å)"}, "lowest_mixture_of_other_formulas": [{"formula": "Ba", "share_of_atoms": 0.5}, {"formula": "Ni", "share_of_atoms": 0.5}], "energy_above_that_mixture_meV_per_atom": 39}, "structure": {"cell": {"a": 4.182, "c": 25.292}, "sites": [["Ba", "6c", 0, 0, 0.0816], ["Ni", "6c", 0, 0, 0.3332]], "relaxed_in": "r²SCAN+rVV10", "before_relaxation": {"source": "a calculated one from the Alexandria database", "space_group": "R-3m", "cell": {"a": 4.267, "c": 25.249}, "sites": [["Ba", "6c", 0, 0, 0.0819], ["Ni", "6c", 0, 0, 0.3332]]}}, "notes_on_the_results": {"notes": ["The strongest bonds, judged by their lengths, form layers, and the shortest contact between those is Ba–Ba at 4.93 Å.", "Another structure of this formula, one from OQMD in space group P6_3/mmc, lies 1 meV per atom above the crystal, which counts as a tie, and its volume is about 2% smaller.", "The magnetic order is undecided, since the lowest states are too close to rank with confidence. DFT often gives a metal weak moments that the real one lacks, so this one's may not be real."]}, "run_times": {"relaxation_and_ground_state": ["The learned potential PET-OMat, first guess at the structure, which DFT may not use (4 atoms): 7 s on 4 vCPUs (AMD EPYC).", "r²SCAN+rVV10 single point, 7 runs: from 7 s (4 atoms, 81 k-points, spin-polarised) to 13 s (4 atoms, 512 k-points, spin-polarised, light settings) on 4 vCPUs (AMD EPYC), summing to 77 s.", "r²SCAN+rVV10 single point, 5 runs (spin-polarised, light settings): from 7 s (8 atoms, 196 k-points) to 30 s (16 atoms, 128 k-points) on 16 vCPUs, summing to 79 s.", "r²SCAN+rVV10 relaxation, 3 runs (spin-polarised): from 12 s (4 atoms, 338 k-points, 5 steps) to 69 s (8 atoms, 1,024 k-points, 4 steps) on 16 vCPUs, summing to 1.8 min.", "r²SCAN+rVV10 single point (4 atoms, 338 k-points, spin-polarised, light settings): 64 s on 4 vCPUs (AMD EPYC).", "r²SCAN+rVV10 single point with band energies (8 atoms, 1,024 k-points, bands at 111 k-points, spin-polarised): 89 s on 16 vCPUs (Intel Xeon).", "Together these used 83 vCPU-minutes."]}}